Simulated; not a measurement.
{"film": "amorphous In–Ga–Zn oxide (In:Ga:Zn = 3:1:1)", "defect": "one added H", "series": "Added H atoms in amorphous In–Ga–Zn oxide (In:Ga:Zn = 3:1:1), from site to site", "method": "Plane-wave PAW DFT in our DFT code, at the one k-point (¼, ¼, ¼) and at the film's own fixed lattice. r²SCAN found the structures, with the middle of a smooth cutoff at 330 eV in the searches and then at 540 eV. HSE06, DD-PBE0 and HISS are single points at those structures, at 510 eV. DD-PBE0 has 1/ε∞ = 0.26 of exact exchange, by the film's calculated ε∞, and HISS is a double range-separated hybrid. An even number of electrons was relaxed without spin, and then tested for a lower magnetic state in r²SCAN, but in the hybrids only at saddles with a narrow gap. \"HSE06, relaxed\" is no single point, but has each structure converged again in HSE06. At each charge DFT relaxed starting structures about the site, and for a full shell that stayed there a learned potential proposed more. The lowest form at the site was taken, which needn't be the lowest in the cell. Where hops were searched, it then settled, step by step, into any lower minimum that it reaches with its electrons kept, either over less than 0.2 eV or, if that minimum is no hop away, by a way no higher than its lowest hop. Values are for the settled form unless they say otherwise. H was searched throughout one sphere, of radius 3.5 Å about an O, so its forms lie at different places. At +1 it's a hydroxyl. At −1 it was searched as H⁻ on metal, and separately as a hydroxyl beside two electrons that metals trap within 4.2 Å of the H, and a level takes the lower of those in each method unless it says otherwise. That second search mostly began by drawing two metals together as the O between them made way. It had no learned potential, hops or settling, so how fast its form arises is unknown, and charge 0 wasn't started from it. A formation energy has the Fermi level at the conduction edge, counts O from ½O₂ and H from ½H₂ at rest, and has Kumagai and Oba's correction for a charge's images. A level (q/q′) is the Fermi level at which those charges tie. Levels are counted from the same method's conduction edge in the perfect cell, with its atoms at rest, so a negative one is in the gap and a positive one in the band. That edge is at Γ, from a 2×2×2 mesh. Electrons that spread over more than a quarter of the atoms are the band's, and give no value. Atoms' shares and charges, lengths and harmonic wavenumbers are r²SCAN's. A free energy adds the ideal gas and three modes for each atom that comes or goes, and no other change in the film's vibrations or edges. To see whether the glass itself had relaxed, each full shell's form was undone, with any missing O put back in the best of up to 25 holes. A form one hop away wasn't, and may include such a gain. It's the end of one of the lowest few hops, and others may end lower. In, Ga and Zn count as bonded to O within 2.65, 2.35 and 2.5 Å, and to H within 2.45, 2.2 and 2.25. A bond to O is broken or made if it passes that by 0.15 Å on both sides. Coordinates are in Å from the O, the vacant site, the H or the middle of two H.", "film's_making": "The film is modelled by 8 cubic, periodic and stoichiometric cells of 168 atoms, with no surface and no hydrogen of their own. A learned potential cooled each from a melt, at 10 K/ps from 1,900 to 700 K, at no pressure. r²SCAN relaxed the cells to zero pressure, though a cube keeps a shear stress of about 1 GPa, and aged them: it put a vacancy (neutral, and +2) or a proton at each O, or a hydride beside each metal atom, relaxed, undid that and relaxed again, and kept any form that was over 0.04 eV lower with no O–O or metal–metal bond. A wider search can still find lower ones. A sputtered or ALD film isn't made so, and its structure may differ.", "known_errors": "At 34 sites r²SCAN's search was repeated with twice the effort and another seed. Of their 60 forms, 49 kept their energy within 0.05 eV. Seven came out lower, by up to 0.4 eV (about 30% of r²SCAN's gap), and four higher, by up to 0.75. Forms in five compositions were relaxed again in cells eight times as large, in r²SCAN at the lower cutoff and with no new search. Some bare vacancies then gave their electrons to the band, and fell by 0.4 to 1.5 eV (30% of r²SCAN's gap or more), so the small cell can hold forms that a film wouldn't. They were all three neutral ones whose filled level lay within 0.3 eV of the conduction edge, three of 13 from there to 0.7, and seven of nine at +1 within 0.6, but none of 13 deeper forms. With electrons kept at the defect, 39 levels moved by 0.05 eV (root mean square; 4% of that gap), and 81 formation energies by 0.06, but 20 others, in which more than five atoms move over 0.5 Å, by 0.18 (15%). At the same structures, 16 r²SCAN levels differed in VASP by 0.04 eV, and 40 formation energies by 0.07 (root mean squares; 3 and 5% of the gap). From each method's conduction edge, 29 levels lay on average 0.57 eV higher in r²SCAN than in the RPA with G₀W₀'s edge, and 0.40 higher in HSE06 (19 and 14% of G₀W₀'s gap). DD-PBE0's and HISS's differed from the RPA's by 2 and 5% of it (root mean squares), though their gaps are 17% wider. Those tests were made before the hydroxyl was searched at −1. With about twice the starts its energy stayed within 0.05 eV at 17 of 24 sites, fell at six, by up to 0.3 eV (about 25% of r²SCAN's gap), and rose at one, by 0.4. A site then also starts from the whole cell's other minima, which lowered about one in eight, by a median of 0.3 eV and up to 1.2. Others may be missed by as much. In cells eight times as large, 20 forms with two electrons trapped beside one H were relaxed again too. Five of the nine whose filled level lay over r²SCAN's conduction edge or within 0.3 eV of it gave them to the band, but none of 11 deeper ones. With their electrons kept, their levels moved by 0.05 eV (root mean square; 3% of r²SCAN's gap). With the hydroxyl, 13 r²SCAN levels differed in VASP by 0.02 eV (2% of the gap), and 11 lay on average 0.57 eV over the RPA's, HSE06's 0.36 over, DD-PBE0's 0.04 under and HISS's 0.06 over (19, 12, 1 and 2% of G₀W₀'s gap). The correction for images puts its whole charge at the H, which by a model of two point charges lowers its level by about 0.02 eV.", "lab_check": "We found no measured thermodynamic level or formation energy of this defect in an amorphous film, so those and their trends with composition are unchecked. r²SCAN and HSE06 make H a shallow donor in crystalline ZnO, In₂O₃ and β-Ga₂O₃, as H or muonium is observed to be, while DD-PBE0 and HISS put its (+1/−1) level 0.3 eV under β-Ga₂O₃'s conduction edge. In dense amorphous InGaZnO₄ each method makes the lowest H⁺ stabler than the lowest H⁻ up to the conduction edge, in all eight cells, and in HSE06 no neutral atom was stable at any of 58 sites, as measured carriers and muons imply. A hydroxyl beside two trapped electrons, which was searched after that check, is stabler than the cell's lowest H⁺ at the edge in one of them in DD-PBE0 and HISS, and in none in r²SCAN or HSE06. With no bar set, H⁻'s filled level there (at the 50 or so sites where it stood out from the valence band) was on average 27% shallower in HSE06 than a measured state that grows with H but may be OH's, and 3 to 6% deeper in HISS and DD-PBE0. Five of hydrogen's harmonic wavenumbers in crystalline ZnO and In₂O₃ were 5.3% from measured ones in r²SCAN (root mean square, with the stretches' anharmonicity taken out), which just misses our bar of 5%. HSE06's gap of amorphous InGaZnO₄ is 21% under measured ones, and DD-PBE0's and HISS's are 8 to 9% over.", "cell": {"atoms": "In42 Ga14 Zn14 O98", "side_Å": 13.01, "film's_density_g/cm³": 6.27}, "site": "cell 1, site 112, an O that was chosen at random, apart from its cell's others", "cell's_gap_eV": {"r²SCAN": 1.2, "HSE06": 2.21, "DD-PBE0": 3.0, "HISS": 3.12, "HSE06, relaxed": 2.32}, "calculated_static_permittivity_in_the_correction": 13.9, "charges": [{"charge": "+1", "starting_structures": "59, of which 8 went to another place or bonding", "hydrogen_is": "a hydroxyl", "hydrogen": [{"nearest_O_Å": 0.992, "next_O_Å": 1.63, "between_those_O_Å": 2.56, "nearest_O's_metals": "In at 2.12 Å (7 O), In at 2.18 Å (6 O)", "Bader_charge_e": 0.62}], "from_the_chosen_site_Å": 3.28, "film's_change": {"furthest_move": "O by 0.65 Å", "move_over_0.5_Å": "1 O", "bonds_broken": "1 In–O", "bonds_made": "1 In–O"}, "atoms_within_3.5_Å_xyz": "H 0.00 0.00 0.00; O -0.68 -0.33 -0.65; O 1.48 0.53 0.43; In 1.44 1.10 -1.64; In -2.01 1.01 -1.62; Zn 2.47 -1.32 0.20; In -0.14 -1.76 -2.21; O -0.20 2.44 -1.52; In 1.41 -0.23 2.52; O 1.43 -2.20 1.74; O 1.37 -2.73 -0.95; O -1.63 -2.35 1.50; O -0.22 2.75 1.79; O -0.61 0.07 3.29; O -2.25 2.49 0.23; O 1.52 -0.45 -2.98; Ga -0.57 3.33 0.09; In -0.02 -3.36 0.58", "H's_wavenumbers_cm⁻¹": [3111, 1031, 958], "formation_energy_eV": {"r²SCAN": -1.04, "HSE06": -0.89, "DD-PBE0": -0.56, "HISS": -0.54, "HSE06, relaxed": -0.86}, "of_which_the_images'_correction_in_r²SCAN_eV": 0.09, "to_add_for_a_free_energy_eV": {"for its H, against 0.05 bar of H₂": {"100 °C": 0.43}}}, {"charge": "0", "searched_without": "any start from the hydroxyl beside trapped electrons, which with one electron may be a form too, and the lowest", "starting_structures": "2, of which 1 trapped their charge elsewhere in the film and 1 gave electrons to the conduction band", "no_form": "r²SCAN found none here, and the hybrids weren't tried."}, {"charge": "−1", "searched_as": "H⁻ on metal", "starting_structures": "45, of which 2 went to another place or bonding and 11 gave electrons to the conduction band", "hydrogen_is": "H on metal", "hydrogen": [{"nearest_O_Å": 2.617, "its_metals": "In at 1.82 Å (4 O), In at 2.17 Å (6 O)", "Bader_charge_e": -0.45}], "from_the_chosen_site_Å": 2.67, "film's_change": {"furthest_move": "O by 1.78 Å", "move_over_0.5_Å": "1 O", "bonds_broken": "2 In–O", "bonds_made": "1 Ga–O"}, "atoms_within_3.5_Å_xyz": "H 0.00 0.00 0.00; In 0.11 0.19 1.81; In 0.17 -0.65 -2.06; Ga 1.59 2.00 -0.36; O 1.87 1.28 1.31; O -1.53 -1.92 -1.03; O -2.50 0.60 0.84; O 1.68 -1.79 -1.25; In -1.90 1.91 -0.63; O -0.09 2.76 -0.21; O -1.54 0.61 -2.26; O 1.88 1.00 -1.92; O -1.13 -1.54 2.25; In -2.98 -1.43 0.61", "H's_wavenumbers_cm⁻¹": [1485, 773, 638], "highest_filled_Kohn–Sham_level_with_over_8%_on_H,_where_near_or_over_the_valence_edge_eV": {"HISS": -2.86}, "formation_energy_eV": {"r²SCAN": 1.08, "HSE06": 0.96, "DD-PBE0": 0.61, "HISS": 0.63, "HSE06, relaxed": 0.94}, "of_which_the_images'_correction_in_r²SCAN_eV": 0.1, "to_add_for_a_free_energy_eV": {"for its H, against 0.05 bar of H₂": {"100 °C": 0.29, "250 °C": 0.41}}}, {"charge": "−1", "searched_as": "a hydroxyl beside two trapped electrons", "starting_structures": "99, of which 64 gave electrons to the conduction band and 6 went to another place or bonding", "hydrogen_is": "a hydroxyl", "hydrogen": [{"nearest_O_Å": 0.983, "next_O_Å": 1.73, "between_those_O_Å": 2.49, "nearest_O's_metals": "In at 2.07 Å (5 O), In at 2.26 Å (7 O)", "Bader_charge_e": 0.6}], "trapped_electrons": {"of_the_highest_filled_level": "In with 3 O has 22% (and gains 0.66 e), Ga with 3 O has 17% (and gains 0.47 e)", "closest_of_those_metals": "In–Ga at 2.69 Å, against 3.60 in the perfect film"}, "from_the_chosen_site_Å": 2.78, "film's_change": {"furthest_move": "O by 1.39 Å", "move_over_0.5_Å": "1 O and 1 In", "bonds_broken": "1 In–O", "bonds_made": "1 In–O"}, "atoms_within_3.5_Å_xyz": "H 0.00 0.00 0.00; O -0.72 0.67 0.05; O 0.69 -0.84 -1.35; In -0.89 0.30 -2.17; In -0.90 1.21 2.04; O 2.65 0.06 0.23; O 0.81 1.99 -1.96; O 0.64 2.51 1.38; In 2.31 0.45 -1.77; Ga 0.17 2.92 -0.37; O -2.62 -0.97 -1.09; O 0.45 -0.47 2.93; O -0.55 -2.76 1.06; O -2.18 -0.50 2.35; Ga -0.82 -1.83 2.58; In 2.47 -0.83 2.15", "H's_wavenumbers_cm⁻¹": [3378, 1102, 658], "trapped_electrons'_Kohn–Sham_level_eV": {"r²SCAN": -0.49, "HSE06": -1.1, "DD-PBE0": -1.83, "HISS": -1.66, "HSE06, relaxed": -1.13}, "formation_energy_eV": {"r²SCAN": 1.19, "HSE06": 1.02, "DD-PBE0": 0.68, "HISS": 0.79, "HSE06, relaxed": 1.01}, "of_which_the_images'_correction_in_r²SCAN_eV": 0.1, "to_add_for_a_free_energy_eV": {"for its H, against 0.05 bar of H₂": {"100 °C": 0.43}}, "relaxed_at_+1,_in_r²SCAN_at_the_lower_cutoff": {"over_the_form_given_at_+1_eV": 1.19, "film's_furthest_atom_from_its_first_place_Å": 1.21}}], "level_(+1/−1)_from_the_conduction_edge_eV": {"r²SCAN": 1.06, "HSE06": 0.92, "DD-PBE0": 0.58, "HISS": 0.59, "HSE06, relaxed": 0.9}, "that_level_with_each_form_at_−1_eV": {"searched as H⁻ on metal": {"r²SCAN": 1.06, "HSE06": 0.92, "DD-PBE0": 0.58, "HISS": 0.59, "HSE06, relaxed": 0.9}, "searched as a hydroxyl beside two trapped electrons": {"r²SCAN": 1.12, "HSE06": 0.96, "DD-PBE0": 0.62, "HISS": 0.67, "HSE06, relaxed": 0.94}}, "stable_charge_at_the_conduction_edge,_before_any_hop": {"r²SCAN": "+1", "HSE06": "+1", "DD-PBE0": "+1", "HISS": "+1", "HSE06, relaxed": "+1"}, "those_methods_agree_on_it": true, "notes": ["In the first form at −1, the film doesn't go back once the defect is undone, but in r²SCAN stays 0.42 eV over where it began."], "note_on_the_runs": "A run of rough relaxations has up to four, with the time of all and the steps of the longest.", "run_times": ["rough r²SCAN relaxations of a search, in our DFT code, 33 runs (168 to 169 atoms): 60 to 608 s each on 8 vCPUs (AMD EPYC).", "relaxations with a learned potential, and not DFT, 2 runs (169 atoms): 8 s each on one shared H100.", "r²SCAN relaxation and single point, in our DFT code, 4 runs (168 to 169 atoms): 161 to 449 s each on 8 vCPUs (AMD EPYC, Intel Xeon).", "single points in HSE06, DD-PBE0, HISS, with the search for lower states, in our DFT code, 3 runs (168 to 169 atoms): 39 to 46 s each on one H200.", "HSE06 relaxation and single point, in our DFT code, 3 runs (168 to 169 atoms): 21 to 25 s each on one H200.", "r²SCAN force constants by finite differences, in our DFT code, 3 runs (169 atoms): 202 to 530 s each on 8 vCPUs (AMD EPYC).", "the molecule H₂ in each method, in our DFT code (2 atoms): 46 s on one H200.", "rough r²SCAN relaxations of a search, in our DFT code, 27 runs (168 to 169 atoms): 145 to 3,050 s each on 4 vCPUs (AMD EPYC, Intel Xeon).", "single points in HSE06, DD-PBE0, HISS, with the search for lower states, in our DFT code (169 atoms): 42 s on one H100.", "HSE06 relaxation and single point, in our DFT code (169 atoms): 25 s on one H100.", "r²SCAN relaxation and single point, in our DFT code (168 atoms): 18 s on one H200.", "single points in r²SCAN, HSE06, DD-PBE0, HISS, with the search for lower states, in our DFT code (168 atoms): 128 s on one H200.", "single points in HSE06, with the search for lower states, in our DFT code (168 atoms): 41 s on one H200."]}